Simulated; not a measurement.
{"formula": "C6H4Br2S", "space_group": "P2_1/c", "property": "Bader charges", "method": {"name": "r²SCAN+rVV10, with Bader's analysis of the density", "program": "our DFT code", "known_error": "In our tests on over 100 crystals, our DFT code's and VASP's mean charges of an element differed by 0.01 e in the median, and by about 0.3 e at most, in perchlorates, where our DFT code's match a calculation with all the electrons."}, "notes": ["Sites are numbered by element in the order of the structure's list, and are given only where an element's atoms differ by 0.05 e or more.", "A Bader charge is not an oxidation state: in a salt it's usually smaller, and in an alloy it also counts how the atoms share the space.", "Our own script averages the atoms' charges, and gives any maximum of the density on a bond between two like atoms of a non-metal or metalloid to those atoms.", "The remaining notes are on the crystal's structure and ground state.", "In a crystal of molecules, the gap in r²SCAN+rVV10 was typically 35 to 45% narrower than by G₀W₀ in our tests."], "structure": {"cell": {"a": 9.603, "b": 7.061, "c": 11.358, "beta": 109.79}, "sites": [["C", "4e", 0.0489, 0.1927, 0.4292], ["C", "4e", 0.0977, 0.7461, 0.0776], ["C", "4e", 0.1755, 0.2466, 0.0229], ["C", "4e", 0.2296, 0.7061, 0.1635], ["C", "4e", 0.2813, 0.0741, 0.4056], ["C", "4e", 0.3075, 0.1871, 0.5089], ["H", "4e", 0.101, 0.6642, 0.5006], ["H", "4e", 0.171, 0.1584, 0.0995], ["H", "4e", 0.361, 0.0051, 0.3719], ["H", "4e", 0.417, 0.2212, 0.5725], ["S", "4e", 0.0965, 0.0488, 0.3248], ["Br", "4e", 0.2573, 0.5508, 0.3042], ["Br", "4e", 0.4063, 0.6907, 0.6526]], "relaxed_in": "r²SCAN+rVV10", "starting_structure": "a measured one from the Crystallography Open Database"}, "values": {"mean_charges_e": {"C": -0.1, "H": 0.09, "S": 0.28, "Br": -0.01}, "charges_of_unlike_sites_e": {"C1": -0.2, "C2": 0.09, "C3": -0.02, "C4": -0.19, "C5": -0.29, "C6": -0.01}, "mean_basin_volumes_Å3": {"C": 10.9, "H": 6.4, "S": 23.7, "Br": 33.2}}, "ground_state": {"method": "r²SCAN+rVV10", "program": "our DFT code", "energy_above_hull_meV_per_atom": 248, "magnetic_order": "none"}, "run_times": {"this_property": ["Our DFT code, r²SCAN+rVV10 single point with Bader charges (52 atoms, 60 k-points): 27 s on 16 vCPUs (AMD EPYC)."]}}